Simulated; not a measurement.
{"formula": "Tl2CoCl4", "space_group": "P2_1/m", "property": "refractive index and optical absorption", "method": {"name": "r²SCAN+U+rVV10 by independent particles, moved to HSE06's gap, without excitons, local fields, phonons or spin–orbit coupling", "program": "dft", "known_error": "We have no test on magnets, and in our tests on 54 other crystals with direct gaps over 1.2 eV, it missed the refractive index measured below the gap by 3% on average."}, "notes": ["In a magnet one shift for all transitions is crude, and those within an ion's own shell, which colour many such crystals, are missing. If p, d or f levels of Tl form a band edge, spin–orbit coupling mixes them, which can brighten a weak or forbidden transition, though not one that parity forbids, and can shrink the spread between polarisations.", "Spin–orbit coupling, which is left out, narrows the band gap by an estimated 0.06 eV, and may move the onsets by as much.", "The onsets share the error of HSE06's gap. In our tests on 44 magnetic insulators of 3d metals, HSE06 missed the measured gap, mostly an edge of absorption, by 0.7 eV on average, and was usually too wide.", "The remaining notes are on the crystal's structure and ground state.", "In our tests on five chlorides and bromides, the gap in r²SCAN with a U was up to 1.5 eV too narrow.", "r²SCAN+U+rVV10 can choose the wrong magnetic order, or give one to a crystal that really has none."], "values": {"refractive_index_at_long_wavelengths": 1.95, "electronic_permittivity": 3.8, "refractive_index_at_589_nm": 2.0, "refractive_index_at_589_nm_by_polarisation": {"along b": 1.97, "nearly perpendicular to the bc plane": 2.0, "at 3° from c": 2.03}, "birefringence_at_long_wavelengths": 0.055, "birefringence_at_589_nm": 0.061, "abbe_number": 25, "onset_of_direct_absorption_at_1_per_μm_eV": 4.11, "onset_above_band_gap_eV": 0.06, "onset_of_direct_absorption_at_10_per_μm_eV": 5.19, "direct_absorption_at_589_nm_per_μm": 0, "efficiency_of_an_ideal_solar_cell_0.5_μm_thick_by_direct_absorption_percent": 0.0}, "structure": {"cell": {"a": 6.583, "b": 6.9, "c": 9.147, "beta": 110.57}, "sites": [["Tl", "2e", 0.1874, 0.25, 0.0274], ["Tl", "2e", 0.315, 0.25, 0.5886], ["Co", "2e", 0.8041, 0.25, 0.2224], ["Cl", "2e", 0.566, 0.25, 0.3493], ["Cl", "2e", 0.6331, 0.25, 0.9573], ["Cl", "4f", -0.0298, 0.4925, 0.7083]], "relaxed_in": "r²SCAN+U+rVV10 (U = 2.3 eV on Co)", "starting_structure": "a guess, made by putting other elements into another crystal's structure, and relaxing or resizing it with learned potentials"}, "ground_state": {"method": "r²SCAN+U+rVV10", "program": "dft", "energy_above_hull_meV_per_atom": 17, "magnetic_order": "antiferromagnetic"}, "notes_on_the_results": {"notes": ["Every transition is moved up by 0.88 eV, which makes the least direct gap 4.07 eV, as in HSE06. The band gap in HSE06 is 4.05 eV, and without phonons nothing is absorbed between the two.", "The transition across r²SCAN+U+rVV10's least direct gap is forbidden or nearly so: its Kane energy 2|p|²/m is under 0.01 eV. The first transition at that point whose mean Kane energy is 1 eV or more lies 1.15 eV higher.", "Some polarisation reaches 1 per μm at 4.09 eV, and at 4.29 eV all of them do, a spread of 0.20 eV. The first polarisation lies at 18° from a and the last at 21° from b, 89° apart.", "Up to 11 eV, the mean ε₂, smoothed by 0.1 eV, has a peak of 6.0 at 7.2 eV."]}, "run_times": {"this_property": ["HSE06 single point with band energies (28 atoms, 9 k-points, bands at 8 k-points, spin-polarised): 2.9 min on 32 vCPUs (Intel Xeon).", "r²SCAN+U+rVV10 single point with independent-particle optics (28 atoms, 60 k-points, 300 bands, k·p interpolation between the k-points, spin-polarised): 9.8 min on 16 vCPUs (Intel Xeon).", "r²SCAN+U+rVV10 single point with independent-particle optics (28 atoms, 60 k-points, 1 k-point for the optics, 79 empty bands, spin-polarised): 2.9 min on 16 vCPUs (Intel Xeon).", "Together these used 4.9 vCPU-hours."]}}